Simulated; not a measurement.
{"formula": "Zr4O5N2", "space_group": "P1", "property": "Bader charges", "method": {"name": "r²SCAN, with Bader's analysis of the density", "program": "our DFT code", "known_error": "In our tests on over 100 crystals, our DFT code's and VASP's mean charges of an element differed by 0.01 e in the median, and by about 0.3 e at most, in perchlorates, where our DFT code's match a calculation with all the electrons."}, "notes": ["Sites are numbered by element in the order of the structure's list, and are given only where an element's atoms differ by 0.05 e or more.", "A Bader charge is not an oxidation state: in a salt it's usually smaller, and in an alloy it also counts how the atoms share the space.", "Our own script averages the atoms' charges, and gives any maximum of the density on a bond between two like atoms of a non-metal or metalloid to those atoms.", "The remaining notes are on the crystal's structure and ground state.", "The gap in r²SCAN is typically 20 to 30% too narrow, by our tests."], "structure": {"cell": {"a": 8.781, "b": 8.805, "c": 8.811, "alpha": 109.35, "beta": 109.51, "gamma": 109.26}, "sites": [["Zr", "1a", 0, 0, 0], ["Zr", "1a", 0.0034, 0.2608, 0.7735], ["Zr", "1a", 0.2106, 0.2032, 0.4728], ["Zr", "1a", 0.2158, 0.4821, 0.2612], ["Zr", "1a", 0.2394, 0.0073, 0.7695], ["Zr", "1a", 0.2589, 0.7171, 0.013], ["Zr", "1a", 0.4569, 0.9554, 0.5013], ["Zr", "1a", 0.4738, 0.1744, 0.2266], ["Zr", "1a", 0.4902, 0.4745, 0.9646], ["Zr", "1a", 0.5096, 0.7127, 0.7313], ["Zr", "1a", 0.7087, 0.4233, 0.7007], ["Zr", "1a", 0.7178, 0.2209, 0.9794], ["Zr", "1a", 0.7286, 0.9477, 0.1983], ["Zr", "1a", 0.7517, 0.709, 0.5199], ["Zr", "1a", 0.9422, 0.4323, 0.476], ["Zr", "1a", 0.973, 0.7229, 0.2742], ["O", "1a", 0.0103, 0.7147, 0.5305], ["O", "1a", 0.1932, 0.7148, 0.227], ["O", "1a", 0.2148, 0.4787, 0.5098], ["O", "1a", 0.2163, 0.9736, 0.5067], ["O", "1a", 0.2334, 0.2445, 0.7408], ["O", "1a", 0.2561, 0.2546, 0.248], ["O", "1a", 0.277, 0.4797, 0.0409], ["O", "1a", 0.434, 0.9268, 0.7343], ["O", "1a", 0.4445, 0.179, 0.4624], ["O", "1a", 0.481, 0.4522, 0.7112], ["O", "1a", 0.5142, 0.9521, 0.2761], ["O", "1a", 0.7191, 0.1865, 0.2196], ["O", "1a", 0.721, 0.7149, 0.2664], ["O", "1a", 0.7349, 0.9749, 0.9636], ["O", "1a", 0.7597, 0.5055, 0.9877], ["O", "1a", 0.7743, 0.7186, 0.7745], ["O", "1a", 0.9422, 0.1786, 0.4828], ["O", "1a", 0.9555, 0.4596, 0.2408], ["O", "1a", 0.9666, 0.9844, 0.7248], ["O", "1a", 0.9919, 0.2427, 0.0052], ["N", "1a", 0.0038, 0.4976, 0.7626], ["N", "1a", 0.2172, 0.9348, 0.9803], ["N", "1a", 0.4711, 0.7158, 0.9587], ["N", "1a", 0.4882, 0.2475, 0.0077], ["N", "1a", 0.4983, 0.7116, 0.4757], ["N", "1a", 0.6956, 0.4426, 0.4579], ["N", "1a", 0.7144, 0.1842, 0.7177], ["N", "1a", 0.9818, 0.9486, 0.2128]], "relaxed_in": "r²SCAN", "starting_structure": "a calculated one from the Alexandria database"}, "values": {"mean_charges_e": {"Zr": 2.58, "O": -1.37, "N": -1.75}, "charges_of_unlike_sites_e": {"Zr1": 2.58, "Zr2": 2.58, "Zr3": 2.65, "Zr4": 2.64, "Zr5": 2.57, "Zr6": 2.51, "Zr7": 2.58, "Zr8": 2.56, "Zr9": 2.59, "Zr10": 2.59, "Zr11": 2.54, "Zr12": 2.6, "Zr13": 2.58, "Zr14": 2.54, "Zr15": 2.59, "Zr16": 2.64, "O1": -1.37, "O2": -1.39, "O3": -1.4, "O4": -1.34, "O5": -1.34, "O6": -1.38, "O7": -1.37, "O8": -1.38, "O9": -1.33, "O10": -1.34, "O11": -1.37, "O12": -1.33, "O13": -1.41, "O14": -1.33, "O15": -1.39, "O16": -1.36, "O17": -1.39, "O18": -1.34, "O19": -1.39, "O20": -1.34, "N1": -1.78, "N2": -1.79, "N3": -1.73, "N4": -1.74, "N5": -1.79, "N6": -1.72, "N7": -1.74, "N8": -1.74}, "mean_basin_volumes_Å3": {"Zr": 10.3, "O": 12.1, "N": 14.9}}, "ground_state": {"method": "r²SCAN", "program": "our DFT code", "energy_above_hull_meV_per_atom": 7, "magnetic_order": "none"}, "notes_on_the_results": {"notes": ["The remaining notes are on the crystal's structure and ground state.", "Another structure of this formula, one from the Materials Project in space group I4cm, lies 6 meV per atom below the crystal."]}, "run_times": {"this_property": ["Our DFT code, r²SCAN single point with Bader charges (44 atoms, 96 k-points): 1.7 min on 16 vCPUs (AMD EPYC)."]}}